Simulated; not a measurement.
{"material": "amorphous SiO₂/largely crystalline HfO₂ with an oxide layer of 50% Sc and 50% Zr", "family": "dipole layers between amorphous silica and largely crystalline hafnia", "design": {"dopant": "Sc", "codopant": "Zr", "share": 50}, "added_cations_1e14_per_cm2": {"Sc": 3.63, "Zr": 3.63}, "method": "Learned potentials made this structure. NEP89 quenched the two films, and PET-MAD relaxed them, and then, with every mass set to 25 u, melted the middle of the stack at 5000 K, held it at 3200 K for 4.5 ps, cooled it to 1400 K in 9 ps and then to 100 K, and relaxed it. r²SCAN at 500 eV (PAW, Γ point, dipole correction) then relaxed it for up to 12 steps, towards 0.12 eV/Å. Atoms tagged 0 stayed where the potentials put them, and those tagged 2 moved as one body. The undoped stacks' and crystalline oxides' values were calculated beforehand in the DFT code, with the same PAW files. A threshold shift is the vacuum step of a blank, which is the same stack with a layer of HfO₂, less this stack's.", "check_against_measurements": "This method missed its check: for six elements, differences between mean shifts were 0.32 V off, where 0.25 was allowed and predicting no change gives 0.44. That supports a large change's direction, and not its size. The other quantities are unchecked. Measured with Sc alone, in other stacks: −0.05 V for a whole film of its oxide, with fixed charge taken out (Adachi et al., ECS Transactions 11(4), 157, 2007). No measured shift was compared for Zr.", "limits": "There is no silicon channel, gate metal or fixed charge, and the layer was put at the interface by hand. The potentials have no explicit long-range electrostatics. PET-MAD's energies favour large dipoles more than r²SCAN's do, so it probably exaggerates differences between layers. The slab's free faces can set its gap. The melt's height is fixed by an assumed volume for each oxide, which the added thickness mostly repeats.", "note": "This is one small glass. Its step scatters from glass to glass by 0.6 to 1.2 V, depending on the layer, so only the mean of many is a prediction. A state's shares are as the DFT code divides it among the atoms, and another division would give other shares.", "zero_of_the_shifts": "The blank only adds HfO₂ to HfO₂, which should shift nothing, yet its vacuum step lies 0.26 ± 0.05 V from that of the stack with no layer, for an unknown cause. So the zero of these shifts is unsure by about that much, and those from the blank were mostly more negative than the measured ones. This layer's mean shift is negative from the blank and positive from the stack with no layer, so the calculation doesn't show which way it moves a threshold.", "threshold_shift_of_all_cells_V": {"mean": -0.01, "standard_error": 0.059, "cells": 127, "mean_from_the_stack_with_no_layer": 0.251}, "r2SCAN": {"vacuum_step_hafnia_less_silica_eV": -1.257, "slab_gap_eV": 4.1, "highest_filled_state_shares": {"Si": 0.0, "O": 0.94, "Hf": 0.05, "Zr": 0.0, "Sc": 0.0}, "lowest_empty_state_shares": {"Si": 0.0, "O": 0.36, "Hf": 0.1, "Zr": 0.47, "Sc": 0.06}, "threshold_shift_V": -0.826, "largest_force_left_eV_per_angstrom": 0.063, "dopants": {"Sc": {"effective_coordination_number": 4.41, "oxygen_bond_angstrom": 2.058, "share_of_its_oxygens_on_Si": 0.33, "share_of_its_oxygens_on_Hf": 0.4}, "Zr": {"effective_coordination_number": 4.57, "oxygen_bond_angstrom": 2.044, "share_of_its_oxygens_on_Si": 0.12, "share_of_its_oxygens_on_Hf": 0.65}}, "Si_O_Si_bridges": 45, "oxygens_on_one_Si": 6, "O_O_bonds": 0}, "structure_from_the_learned_potentials": {"cell_angstrom": [10.5, 10.5, 29.0], "elements": "Si Si Si O O Si O Si O O O O O Si O Si O Si O O O Si O O Si O O O O O Si Si Si O Si Si O Si O O O O Si O Si O O O O O Si Si O O O Si Si O O O Si O O Si O O O O O O O O Hf O O O Hf O O O O O O O O O O O Hf Hf O O O O Hf O Hf Hf Hf Hf Hf O O O O Hf O Hf O Hf Hf O O O O Hf O O Hf O Hf Hf Hf O O Hf Hf O Hf Hf O O O O Hf O O O O O O O O O O O O Zr O Zr Sc O O O O Sc Zr O O O Sc O Sc O Zr O", "tags": "1000001001111010101000100000111111001100000110100011111111101111011010001222122122122221111112211121212112121222112111222112211122122121112212211111111111111111111111", "positions_angstrom": [[4.12, 6.034, 12.018], [4.351, 6.326, 8.87], [2.448, 8.462, 8.022], [2.838, 4.144, 6.182], [7.627, 9.33, 5.324], [5.653, 1.527, 7.771], [5.127, 0.76, 9.106], [7.677, 0.293, 6.018], [6.146, 0.677, 6.452], [1.983, 4.319, 10.297], [8.26, 9.978, 11.671], [3.983, 6.301, 10.435], [2.884, 5.059, 12.535], [7.079, 5.138, 6.124], [6.143, 8.884, 12.799], [1.261, 4.443, 6.431], [5.452, 5.152, 12.371], [0.442, 7.311, 6.372], [4.334, 9.49, 11.006], [1.574, 8.473, 6.638], [0.241, 3.421, 5.63], [9.214, 2.897, 5.946], [7.99, 6.431, 9.997], [8.537, 1.519, 5.287], [8.112, 7.9, 5.954], [5.745, 7.101, 8.712], [7.882, 7.853, 7.575], [10.353, 6.924, 7.823], [0.661, 2.285, 9.594], [1.07, 8.66, 15.982], [0.002, 7.765, 9.277], [9.364, 10.305, 10.568], [9.199, 5.844, 10.997], [9.778, 4.431, 10.296], [7.291, 6.694, 8.564], [4.309, 4.074, 6.86], [8.645, 8.746, 13.946], [7.578, 9.555, 13.057], [3.362, 9.729, 8.37], [4.557, 2.524, 7.172], [8.149, 4.062, 5.562], [8.451, 0.153, 7.436], [8.473, 1.536, 8.304], [10.438, 6.838, 10.583], [3.915, 10.415, 9.735], [7.405, 5.312, 7.716], [9.548, 9.062, 9.562], [3.285, 7.091, 7.936], [7.002, 2.208, 8.374], [9.685, 7.836, 5.52], [4.526, 9.005, 12.574], [1.318, 1.4, 10.756], [8.86, 5.868, 12.553], [1.608, 3.277, 14.878], [0.268, 0.301, 11.316], [2.707, 3.742, 11.593], [7.545, 2.091, 13.786], [8.863, 1.115, 9.793], [2.718, 0.837, 10.295], [4.376, 4.826, 8.294], [5.282, 3.53, 12.539], [4.052, 7.447, 12.758], [6.872, 2.537, 15.217], [0.614, 3.917, 9.523], [0.984, 4.418, 8.051], [7.175, 0.458, 13.877], [9.121, 2.265, 13.7], [9.368, 2.627, 7.544], [0.26, 6.078, 14.895], [7.318, 6.586, 5.389], [1.026, 5.926, 5.794], [5.529, 4.662, 5.934], [1.458, 9.87, 19.499], [3.828, 6.434, 21.89], [6.315, 1.187, 23.649], [3.828, 9.933, 21.892], [6.576, 2.896, 19.554], [6.357, 6.434, 21.692], [1.11, 6.43, 21.713], [5.172, 4.709, 20.003], [6.314, 4.685, 23.647], [3.515, 1.18, 23.71], [7.712, 1.238, 19.753], [8.755, 8.181, 23.713], [1.069, 4.68, 23.67], [6.315, 8.19, 23.642], [9.084, 2.927, 21.898], [8.551, 5.014, 16.448], [6.408, 10.036, 19.598], [2.735, 9.819, 15.528], [8.509, 0.412, 16.467], [7.714, 4.549, 19.839], [2.509, 4.607, 19.775], [6.357, 9.941, 21.688], [2.366, 6.431, 23.293], [10.456, 1.168, 20.048], [1.527, 6.477, 19.599], [9.201, 4.655, 18.4], [10.202, 1.178, 22.193], [9.183, 1.149, 18.353], [7.608, 9.932, 23.277], [5.624, 8.164, 19.951], [1.111, 9.932, 21.712], [4.307, 4.737, 16.122], [2.782, 6.229, 17.822], [2.366, 2.929, 23.292], [5.378, 3.087, 17.871], [10.199, 4.678, 22.195], [8.058, 9.445, 18.79], [7.607, 6.431, 23.28], [2.366, 9.931, 23.293], [9.084, 9.929, 21.896], [10.491, 8.142, 20.021], [2.476, 1.187, 19.664], [6.359, 2.93, 21.69], [1.316, 2.909, 19.577], [5.111, 1.256, 20.008], [6.016, 8.784, 15.879], [7.607, 2.928, 23.279], [3.515, 8.181, 23.709], [4.946, 4.683, 22.174], [3.945, 4.668, 18.284], [6.525, 6.328, 19.632], [1.112, 2.925, 21.711], [3.83, 2.932, 21.894], [9.423, 8.139, 18.22], [3.897, 1.185, 18.157], [1.476, 8.407, 9.298], [4.945, 8.185, 22.171], [4.947, 1.183, 22.173], [0.263, 6.393, 17.93], [1.071, 8.182, 23.67], [8.753, 4.678, 23.711], [3.928, 1.097, 15.976], [10.2, 8.181, 22.195], [7.906, 3.002, 17.898], [2.494, 8.199, 19.732], [3.348, 7.73, 15.56], [1.071, 1.182, 23.67], [8.757, 1.177, 23.712], [10.491, 4.692, 20.036], [9.085, 6.43, 21.901], [3.514, 4.682, 23.708], [8.263, 6.626, 18.771], [3.737, 9.842, 13.697], [1.683, 2.452, 12.05], [6.604, 5.887, 15.085], [6.725, 4.204, 16.356], [4.495, 3.081, 13.861], [5.221, 7.034, 15.987], [6.537, 0.18, 16.022], [0.005, 10.008, 18.012], [10.406, 2.881, 18.119], [6.727, 2.79, 12.554], [5.703, 5.997, 17.774], [8.837, 6.465, 14.637], [3.407, 3.034, 15.495], [2.762, 10.086, 17.666], [2.808, 2.966, 17.754], [4.202, 3.132, 11.344], [0.558, 2.035, 13.886], [1.043, 0.347, 14.8], [9.813, 9.619, 15.497], [5.682, 0.179, 17.819], [1.51, 6.766, 16.171], [9.082, 7.92, 16.276]]}, "structure_after_r2SCAN": {"cell_angstrom": [10.5, 10.5, 29.0], "elements": "Si Si Si O O Si O Si O O O O O Si O Si O Si O O O Si O O Si O O O O O Si Si Si O Si Si O Si O O O O Si O Si O O O O O Si Si O O O Si Si O O O Si O O Si O O O O O O O O Hf O O O Hf O O O O O O O O O O O Hf Hf O O O O Hf O Hf Hf Hf Hf Hf O O O O Hf O Hf O Hf Hf O O O O Hf O O Hf O Hf Hf Hf O O Hf Hf O Hf Hf O O O O Hf O O O O O O O O O O O O Zr O Zr Sc O O O O Sc Zr O O O Sc O Sc O Zr O", "tags": "1000001001111010101000100000111111001100000110100011111111101111011010001222122122122221111112211121212112121222112111222112211122122121112212211111111111111111111111", "positions_angstrom": [[4.219, 5.97, 11.973], [4.351, 6.326, 8.87], [2.448, 8.462, 8.022], [2.838, 4.144, 6.182], [7.627, 9.33, 5.324], [5.653, 1.527, 7.771], [5.154, 0.738, 9.096], [7.677, 0.293, 6.018], [6.146, 0.677, 6.452], [1.879, 4.417, 10.37], [8.268, 9.934, 11.48], [3.959, 6.288, 10.422], [2.996, 5.012, 12.545], [7.079, 5.138, 6.124], [6.267, 8.788, 12.672], [1.261, 4.443, 6.431], [5.553, 5.058, 12.205], [0.442, 7.311, 6.372], [4.433, 9.354, 10.896], [1.574, 8.473, 6.638], [0.241, 3.421, 5.63], [9.214, 2.897, 5.946], [7.972, 6.437, 9.995], [8.537, 1.519, 5.287], [8.112, 7.9, 5.954], [5.745, 7.101, 8.712], [7.882, 7.853, 7.575], [10.353, 6.924, 7.823], [0.782, 2.282, 9.578], [1.245, 8.632, 15.728], [0.032, 7.749, 9.265], [9.437, 10.31, 10.478], [9.187, 5.806, 10.938], [9.721, 4.398, 10.208], [7.291, 6.694, 8.564], [4.309, 4.074, 6.86], [8.802, 8.781, 13.747], [7.67, 9.521, 12.896], [3.362, 9.729, 8.37], [4.557, 2.524, 7.172], [8.149, 4.062, 5.562], [8.451, 0.153, 7.436], [8.473, 1.536, 8.304], [10.412, 6.824, 10.561], [3.963, 10.368, 9.724], [7.405, 5.312, 7.716], [9.628, 9.091, 9.45], [3.285, 7.091, 7.936], [7.002, 2.208, 8.374], [9.685, 7.836, 5.52], [4.659, 8.919, 12.464], [1.392, 1.374, 10.748], [8.875, 5.79, 12.491], [1.746, 3.335, 14.779], [0.326, 0.269, 11.258], [2.726, 3.757, 11.542], [7.634, 2.058, 13.488], [8.951, 1.16, 9.767], [2.794, 0.764, 10.367], [4.376, 4.826, 8.294], [5.342, 3.433, 12.285], [4.22, 7.364, 12.744], [7.025, 2.594, 14.91], [0.602, 3.909, 9.512], [0.984, 4.418, 8.051], [7.233, 0.441, 13.662], [9.213, 2.195, 13.384], [9.368, 2.627, 7.544], [0.432, 6.092, 14.637], [7.318, 6.586, 5.389], [1.026, 5.926, 5.794], [5.529, 4.662, 5.934], [1.68, 9.87, 19.232], [4.091, 6.434, 21.617], [6.578, 1.188, 23.376], [4.091, 9.934, 21.619], [6.804, 2.9, 19.281], [6.621, 6.435, 21.42], [1.374, 6.43, 21.441], [5.41, 4.704, 19.734], [6.577, 4.686, 23.374], [3.779, 1.18, 23.437], [7.942, 1.244, 19.483], [9.018, 8.182, 23.44], [1.333, 4.681, 23.397], [6.578, 8.191, 23.37], [9.348, 2.927, 21.625], [8.745, 5.021, 16.189], [6.648, 10.032, 19.333], [2.89, 9.816, 15.342], [8.699, 0.447, 16.195], [7.946, 4.55, 19.56], [2.747, 4.609, 19.537], [6.62, 9.941, 21.416], [2.63, 6.431, 23.02], [10.689, 1.168, 19.768], [1.758, 6.477, 19.328], [9.422, 4.663, 18.125], [10.465, 1.179, 21.92], [9.399, 1.148, 18.083], [7.871, 9.932, 23.004], [5.872, 8.163, 19.686], [1.375, 9.932, 21.439], [4.501, 4.717, 15.853], [2.999, 6.212, 17.564], [2.63, 2.93, 23.02], [5.573, 3.07, 17.604], [10.462, 4.679, 21.922], [8.29, 9.471, 18.504], [7.871, 6.432, 23.007], [2.63, 9.932, 23.021], [9.347, 9.93, 21.623], [10.734, 8.145, 19.748], [2.707, 1.187, 19.432], [6.622, 2.93, 21.417], [1.543, 2.911, 19.303], [5.353, 1.262, 19.744], [6.224, 8.781, 15.639], [7.87, 2.928, 23.006], [3.778, 8.181, 23.436], [5.209, 4.684, 21.901], [4.154, 4.666, 18.042], [6.75, 6.327, 19.36], [1.375, 2.926, 21.438], [4.093, 2.933, 21.621], [9.651, 8.143, 17.969], [4.115, 1.185, 17.931], [1.521, 8.352, 9.323], [5.208, 8.185, 21.898], [5.21, 1.184, 21.9], [0.476, 6.386, 17.654], [1.334, 8.183, 23.397], [9.017, 4.678, 23.438], [4.121, 1.088, 15.766], [10.464, 8.182, 21.922], [8.108, 3.005, 17.617], [2.724, 8.197, 19.462], [3.534, 7.756, 15.38], [1.334, 1.183, 23.397], [9.02, 1.178, 23.439], [10.727, 4.695, 19.755], [9.348, 6.431, 21.628], [3.777, 4.683, 23.435], [8.489, 6.646, 18.536], [3.877, 9.822, 13.526], [1.749, 2.442, 12.024], [6.774, 5.884, 14.86], [6.903, 4.205, 16.11], [4.576, 2.928, 13.598], [5.407, 7.042, 15.745], [6.714, 0.182, 15.793], [0.22, 10.012, 17.728], [10.62, 2.885, 17.846], [6.783, 2.684, 12.235], [5.918, 5.98, 17.508], [8.989, 6.453, 14.485], [3.573, 3.018, 15.287], [2.963, 10.085, 17.449], [3.005, 2.963, 17.531], [4.191, 3.158, 11.118], [0.632, 2.094, 13.847], [1.199, 0.387, 14.639], [9.995, 9.623, 15.263], [5.872, 0.149, 17.576], [1.71, 6.736, 15.895], [9.253, 7.931, 16.049]]}, "run_times": ["melt and quench of 2 cells with the learned potential PET-MAD, 64 runs (166 atoms): 2,042 to 5,586 s each on 4 vCPUs (AMD EPYC, Intel Xeon).", "r²SCAN relaxation, 128 runs (166 atoms): 121 to 901 s each on 16 vCPUs (AMD EPYC, Intel Xeon).", "HSE06 single point, 4 runs (166 atoms): 577 to 1,641 s each on 16 vCPUs (AMD EPYC, Intel Xeon)."]}